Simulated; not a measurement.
{"formula": "Cs2PbBr2F2", "space_group": "I4/mmm", "property": "orbital make-up of the electronic states", "method": {"name": "r²SCAN+rVV10, with Löwdin's projections of the states", "program": "our DFT code", "known_error": "In our tests on 61 crystals, our DFT code and VASP agreed within 0.05 eV on a centre and 1 point on a share nine times in ten, but another choice of orbitals often changes a share by 10 to 60% of itself, and typically moves a centre by 0.1 eV, or by 0.3 for an early metal's d and 0.7 for a metal's p."}, "notes": ["Our DFT code projects the states on free atoms' orbitals, made orthogonal by Löwdin's method, and our own script averages over energy, so counts and shares are approximate.", "A shell's centre is the mean energy of the middle 80% of its filled states, over all its element's atoms, and its marks are the means around their 10% and 90% points. Its count includes its share of the bonds, so a formally empty shell has one too.", "What a shell has below the lowest energy that is counted, as in the 2s bands of N, O and F, is left out, so its count can be short.", "Energies are from the valence-band top, and states are counted down to −12 eV, or −17 for Cs 5p and Pb 6s. A shell may have gaps between its marks, so its centre is a mean and needn't be a level. Weight in a distant band can pull a mark far out, and the centre too.", "The shares of the highest filled and the lowest empty state are means over any states that are degenerate with them. Those within 0.3 eV can differ, since a flatter band nearby can outweigh that state.", "The rest of the states lies in shells that aren't named, such as most elements' outer s, or in no orbital, as between the atoms. Most metals' empty p shells aren't projected on, so their neighbours' counts and shares take in part of that weight.", "The empty d shell of Cs isn't projected on, so the other atoms' shares take in part of that weight.", "These states are calculated without spin–orbit coupling, which would split Br 4p, Cs 5p and Pb 6p.", "The remaining notes are on the crystal's structure and ground state.", "Without spin–orbit coupling, the gap in r²SCAN+rVV10 of a halide of Tl or Pb is typically about 10% too narrow.", "With spin–orbit coupling a gap in r²SCAN+rVV10 is usually too narrow, so it needn't be nearer the real one than the gap without."], "structure": {"cell": {"a": 4.929, "c": 17.57}, "sites": [["Cs", "4e", 0, 0, 0.3763], ["Pb", "2a", 0, 0, 0], ["Br", "4e", 0, 0, 0.1718], ["F", "4c", 0, 0.5, 0]], "relaxed_in": "r²SCAN+rVV10", "starting_structure": "a calculated one from the Alexandria database"}, "values": {"filled_shells": {"Cs 5p": {"electrons_per_atom": 6.0, "centre_eV": -7.01, "lower_mark_eV": -7.2, "upper_mark_eV": -6.5}, "Pb 6s": {"electrons_per_atom": 1.9, "centre_eV": -5.96, "lower_mark_eV": -7.9, "upper_mark_eV": -0.6}, "Pb 6p": {"electrons_per_atom": 0.9, "centre_eV": -3.34, "lower_mark_eV": -6.0, "upper_mark_eV": -1.7}, "Br 4p": {"electrons_per_atom": 5.6, "centre_eV": -1.32, "lower_mark_eV": -2.3, "upper_mark_eV": -0.7}, "F 2p": {"electrons_per_atom": 5.7, "centre_eV": -3.36, "lower_mark_eV": -4.9, "upper_mark_eV": -2.6}}, "shares_within_0.3_eV_of_the_valence_band_top_percent": {"Br 4p": 52, "Pb 6s": 23, "F 2p": 21, "Pb 6p": 1, "the rest": 2}, "shares_within_0.3_eV_of_the_conduction_band_bottom_percent": {"Pb 6p": 80, "F 2p": 1, "Br 4p": 1, "the rest": 17}, "shares_of_the_highest_filled_state_percent": {"Br 4p": 42, "F 2p": 29, "Pb 6s": 27, "the rest": 2}, "shares_of_the_lowest_empty_state_percent": {"Pb 6p": 81, "Br 4p": 1, "the rest": 18}}, "ground_state": {"method": "r²SCAN+rVV10", "program": "our DFT code", "energy_above_hull_meV_per_atom": 40, "magnetic_order": "none"}, "notes_on_the_results": {"notes": ["The highest energy at which Cs 5p holds most of the states is −6.63 eV, with no empty range between that and the next filled states."]}, "run_times": {"this_property": ["Our DFT code, r²SCAN+rVV10 single point with density of states (7 atoms, 6×6×6 k-mesh, 12×12×12 k-mesh for the density of states): 14 s on 16 vCPUs (Intel Xeon)."]}}